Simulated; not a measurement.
{"formula": "Ca4SnP", "space_group": "P4/mmm", "property": "Mössbauer parameters", "of": {"nucleus": "119Sn"}, "method": {"name": "r²SCAN", "program": "dft", "known_error": "In our tests its isomer shifts missed 27 measured ones by 0.12 mm/s on average, and its splittings were typically a quarter off, and too large for tin(II)."}, "notes": ["The parameters are for atoms at rest. Velocities are for the γ ray of 23.87 keV. The splitting has the sign of eQVzz, for the excited level's tabulated quadrupole moment Q of −132 mb (Stone, IAEA, INDC(NDS)-0833, 2021).", "The isomer shift is against CaSnO₃ or SnO₂, from the density at the nucleus by a straight line that is fitted to the measured shifts of 27 sites. How well it ranks similar crystals hasn't been tested.", "Spin–orbit coupling is left out, which can move the gradients at and beside Sn. In our tests it moved some heavy elements' by next to nothing, and Bi's in Bi₂Se₃ by over half."], "values": {"sites": {"Sn": {"isomer_shift_mm_per_s": 1.75, "quadrupole_splitting_mm_per_s": -0.21, "Vzz_1e21_V_per_m2": 2.55, "asymmetry": 0, "Vzz_axis": "along c"}}}, "structure": {"cell": {"a": 5.075, "c": 7.186}, "sites": [["Ca", "4i", 0, 0.5, 0.2643], ["Sn", "1a", 0, 0, 0], ["P", "1d", 0.5, 0.5, 0.5]], "relaxed_in": "r²SCAN", "starting_structure": "a calculated one from the Alexandria database"}, "ground_state": {"method": "r²SCAN", "program": "dft", "energy_above_hull_meV_per_atom": 64, "magnetic_order": "none"}, "notes_on_the_results": {"notes": ["By Löwdin's projections, Sn's valence shell holds 1.42 s and 3.82 p electrons, of which the p orbital along the axis of Vzz holds 1.25 electrons, and the two across it 1.29 each on average. These counts move charge from anions to cations, so they compare only between sites with like neighbours, and to about 0.03 electron. In our tests an imbalance of under 0.2 electron followed the gradient poorly. In a few test crystals an s electron was worth about +3.6 mm/s of shift, and a p electron −0.4."]}, "run_times": {"this_property": ["r²SCAN single point with electric field gradients (6 atoms, 2,048 k-points): 11 s on 16 vCPUs (AMD EPYC).", "r²SCAN single point with electric field gradients (6 atoms, 972 k-points): 13 s on 4 vCPUs (AMD EPYC).", "r²SCAN single point (6 atoms, 490 k-points): 13 s on 4 vCPUs (AMD EPYC).", "Together these used 4.7 vCPU-minutes."]}}